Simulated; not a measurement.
{"formula": "Rb2Ag4S3", "space_group": "C2/m", "property": "point defect", "of": {"defect": "P on S's site", "site": ["S", "4i", 0.0324, 0, 0.7742]}, "method": {"name": "r²SCAN supercell at one k-point, searched from several starting structures in PBEsol, corrected for its size, and set against HSE06's band edges", "program": "VASP 6.6.1, with our DFT code for the band edges and the permittivity, and pydefect 0.10.1 for the correction", "known_error": "Twenty-four acceptors' levels were 0.26 eV from measured ones on average, and mostly too deep; formation energies were 0.5 eV off for Schottky and Frenkel pairs, nearly all in halides, and a like calculation of neutral oxygen vacancies was 0.8 eV off."}, "notes": ["Only the nearest neighbours are listed, so longer bonds may be left out.", "The remaining notes are on the crystal's structure and ground state.", "r²SCAN puts Cu's and Ag's filled d levels too high, so such a compound's gap is typically 0.6 to 1.1 eV too narrow, and can close."], "caution": "Some of these results are doubtful; see the notes after them.", "structure": {"cell": {"a": 18.093, "b": 4.3, "c": 11.851, "beta": 108.39}, "sites": [["Rb", "4i", 0.1688, 0, 0.3407], ["Rb", "4i", 0.3113, 0, 0.1581], ["Ag", "4i", 0.0841, 0, 0.5833], ["Ag", "4i", 0.0873, 0, 0.0079], ["Ag", "4i", 0.4813, 0, 0.8688], ["Ag", "4i", 0.4882, 0, 0.6258], ["S", "4i", 0.0324, 0, 0.7742], ["S", "4i", 0.347, 0, 0.8929], ["S", "4i", 0.3614, 0, 0.4596]], "relaxed_in": "r²SCAN", "starting_structure": "a calculated one from the Materials Project"}, "values": {"host_band_gap_eV": 0.94, "stable_charges": [0, -1], "transition_levels": [{"charges": "0/-1", "above_valence_band_eV": 0.16, "below_conduction_band_eV": 0.78}], "formation_energy_with_fermi_level_at_valence_band_top_eV": {"0": 2.82, "-1": 2.97}, "formation_energy_with_fermi_level_in_mid_gap_eV": 2.5, "growth_for_these_energies": {"favours_the_defect": "most", "chemical_potentials_from_elements_at_0_K_eV": {"P": -1.67, "S": -0.6}, "in_equilibrium_with": ["elemental Ag", "solid RbAgS from Alexandria", "solid RbAg₅S₃ from the Materials Project", "solid Rb₃PS₄ from the Materials Project"]}, "unpaired_electrons": {"0": 1, "-1": 0}}, "ground_state": {"method": "r²SCAN", "program": "our DFT code", "energy_above_hull_meV_per_atom": 1, "magnetic_order": "none"}, "notes_on_the_results": {"notes": ["Charges from +1 to −1 were calculated, in a supercell of 54 atoms whose images lie 11.1 Å apart. There, at one mean-value k-point, away from Γ, VASP relaxed eleven defect structures with PBEsol, and then, with r²SCAN, the best at each charge that the defect held. A relaxation stops, often at its first step in the second functional, once it is predicted to gain under 4 meV more in the first or 8 meV in the second, and that gain is counted. One that runs out of steps may have up to 50 meV left. The size correction (after Kumagai and Oba) uses a static permittivity of 8 to 22 by axis, from our DFT code's perturbation theory with r²SCAN. That functional gives this crystal a direct gap of only 0.44 eV, so the permittivity is a rough one, from a coarse k-mesh that avoids the points of high symmetry. Of three sites it is on the one that is lowest at a charge of −1, by 0.36 and 0.41 eV in PBEsol. Its other charges were started only there, and on another site its levels may differ.", "Aligned by the mean electrostatic potential, HSE06's valence-band top lies 0.42 eV below r²SCAN's, and its conduction-band bottom 0.10 eV above r²SCAN's, whose gap is 0.42 eV with the supercell's settings. Unless it is said below, a deep level stays put while those edges move, so its depth changes by that edge's shift.", "At a charge of 0 the hole has a wide orbital made of the band's own states, so that hole's energy is counted from the valence-band top, and moves with it from r²SCAN to HSE06.", "At a charge of −1, it has 6 Ag at 2.49 to 2.70 Å and 2 Rb at 3.32 Å, where S had 6 Ag at 2.63 to 2.73 Å and 3 Rb at 3.45 Å (of which 1 Rb is now 3.96 Å away). At a charge of 0, with one unpaired electron and 38% of the atoms' spin on two S, one P and one Ag, it has 6 Ag at 2.50 to 2.61 Å and 2 Rb at 3.39 Å, where S had 6 Ag at 2.63 to 2.73 Å and 3 Rb at 3.45 Å (of which 1 Rb is now 3.89 Å away).", "These energies put the crystal 1 meV per atom above its competing phases of other formulas, which is within the functional's error, so it is taken as level with them, which narrows the chemical potentials' range or fixes them.", "The following capture's numbers are only for information, and aren't settled, since a carrier has a wide orbital, which so small a cell confines. At a charge of 0 the defect can capture an electron from the conduction-band bottom, which frees 0.78 eV. The atoms then move, by 4.2 amu^½ Å in mass-weighted distance, and give 0.21 eV to phonons, so the emission peaks at 0.57 eV. Of that relaxation, 0.14 eV is the correction for the cell's size, mostly for the ions' polarisation beyond it. The motion and its forces are only those within the cell. They relax too little within the cell for the phonons' energy to be told from noise, but by a classical estimate the band is 0.24 eV wide at half its height at 300 K. As it came, that energy is 20 meV, for a Huang–Rhys factor of 10.2, which is only for information. The two states' parabolas cross 0.39 eV up, which is the classical barrier to capture without light. Any error in HSE06's gap passes into these energies.", "With the Fermi level at the valence-band top, the formation energy is 2.90 eV at a charge of +1. By these runs that charge is never stable, and in a larger cell the defect may not keep it."]}, "run_times": {"this_property": ["Our DFT code, r²SCAN single point (18 atoms, 24 k-points): 15 s on 4 vCPUs (AMD EPYC).", "Our DFT code, HSE06 single point, 2 runs (18 atoms, 60 k-points): 3.3 to 4.1 min each on 32 vCPUs (AMD EPYC).", "Our DFT code, r²SCAN single point with band energies (18 atoms, 60 k-points, bands at 4 k-points): 25 s on 4 vCPUs (AMD EPYC).", "Our DFT code, r²SCAN DFPT permittivity and Born charges with their ground state (18 atoms, 25 k-points): 4.7 min on 16 vCPUs (AMD EPYC).", "Our DFT code, r²SCAN DFPT Γ-point phonons with their ground state (18 atoms, 25 k-points): 23 min on 16 vCPUs (AMD EPYC).", "pydefect, finite-size charge corrections, 12 runs: 2 to 3 s each on 4 vCPUs (AMD EPYC), summing to 29 s.", "Its runs, timed or not, include those on the perfect crystal, and any on an element, but not those behind its hull of competing phases."]}}